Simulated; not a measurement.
{"formula": "La3YPd12", "space_group": "P4/mmm", "property": "orbital make-up of the electronic states", "method": {"name": "r²SCAN, with Löwdin's projections of the states", "program": "our DFT code", "known_error": "In our tests on 61 crystals, our DFT code and VASP agreed within 0.05 eV on a centre and 1 point on a share nine times in ten, but another choice of orbitals often changes a share by 10 to 60% of itself, and typically moves a centre by 0.1 eV, or by 0.3 for an early metal's d and 0.7 for a metal's p."}, "notes": ["Our DFT code projects the states on free atoms' orbitals, made orthogonal by Löwdin's method, and our own script averages over energy, so counts and shares are approximate.", "A shell's centre is the mean energy of the middle 80% of its filled states, over all its element's atoms, and its marks are the means around their 10% and 90% points. Its count includes its share of the bonds, so a formally empty shell has one too.", "Energies are from the Fermi level, and states are counted down to −12 eV, or −17 for La 5d and Y 4d. A shell may have gaps between its marks, so its centre is a mean and needn't be a level. Weight in a distant band can pull a mark far out, and the centre too.", "Densities of states are of both spins, and are converged to about 5%, except beside narrow peaks and in dips. Those at the Fermi level are averaged over about 0.1 eV, so beside a steep edge they take in its tail.", "The d shells of La and Y are wide enough to take in part of the neighbours' states, so their weight in the filled states and at the Fermi level can be too high.", "The f shell of La is empty in the free atom, so its count is mixed in from other states, and its weight in the filled states and at the Fermi level depends much on the projection."], "caution": "Some of these results are doubtful; see the notes after them.", "structure": {"cell": {"a": 4.177, "c": 16.679}, "sites": [["La", "1a", 0, 0, 0], ["La", "2g", 0, 0, 0.2544], ["Y", "1b", 0, 0, 0.5], ["Pd", "1c", 0.5, 0.5, 0], ["Pd", "1d", 0.5, 0.5, 0.5], ["Pd", "2h", 0.5, 0.5, 0.2529], ["Pd", "4i", 0, 0.5, 0.1265], ["Pd", "4i", 0, 0.5, 0.3801]], "relaxed_in": "r²SCAN", "starting_structure": "a calculated one from the Alexandria database"}, "values": {"filled_shells": {"La 5d": {"electrons_per_atom": 2.2, "centre_eV": -2.97, "lower_mark_eV": -4.4, "upper_mark_eV": -0.7}, "La 4f": {"electrons_per_atom": 0.3, "centre_eV": -2.45, "lower_mark_eV": -3.9, "upper_mark_eV": -1.0}, "Y 4d": {"electrons_per_atom": 1.9, "centre_eV": -2.81, "lower_mark_eV": -4.3, "upper_mark_eV": -0.6}, "Pd 4d": {"electrons_per_atom": 9.3, "centre_eV": -2.67, "lower_mark_eV": -4.1, "upper_mark_eV": -1.2}}, "states_at_the_fermi_level_per_eV_per_atom": 0.24, "mean_states_per_eV_per_atom_in_ranges_from_the_fermi_level": {"−1.5 to 0 eV": 0.8, "−0.3 to 0 eV": 0.27, "0 to 0.3 eV": 0.22, "0 to 1.5 eV": 0.14}, "shares_at_the_fermi_level_percent": {"La 5d": 26, "Pd 4d": 18, "Y 4d": 7, "La 4f": 2, "the rest": 46}, "states_at_the_fermi_level_per_eV_per_atom_of_its_element": {"La 5d": 0.34, "La 4f": 0.027, "Y 4d": 0.28, "Pd 4d": 0.058}}, "ground_state": {"method": "r²SCAN", "program": "our DFT code", "energy_above_hull_meV_per_atom": 1, "magnetic_order": "none"}, "notes_on_the_results": {"notes": ["Within 1.5 eV of the Fermi level the density of states, per eV and atom and averaged over about 0.1 eV, is highest (1.49) at the lower end of that range. Within 1.5 eV of the Fermi level it is lowest (0.068) at the upper end of that range.", "The rest of the states lies in shells that aren't named, such as most elements' outer s, or in no orbital, as between the atoms. At the Fermi level it is so large that the named shells are a poor description. Most metals' empty p shells aren't projected on, so their neighbours' counts and shares take in part of that weight."]}, "run_times": {"this_property": ["Our DFT code, r²SCAN single point with density of states (16 atoms, 243 k-points, 1,024-point k-mesh for the density of states): 71 s on 16 vCPUs (Intel Xeon)."]}}